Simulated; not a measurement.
{"formula": "Tl9CeTe6", "space_group": "I4/m", "property": "a calculation that gave no result", "of": {"calculation": "the vibrations' shifts with pressure"}, "method": {"name": "the vibrations' shifts with pressure, for the crystal as relaxed in r²SCAN+rVV10", "program": "dft"}, "notes": ["The remaining notes are on the crystal's structure and ground state.", "r²SCAN leaves the 4f electron of trivalent Ce at the Fermi level, which can make an insulator a metal. A partly filled 4f shell has several states in r²SCAN, and a calculation can end in one that is up to 0.1 eV per atom above the lowest.", "Beside the open 4f shell of trivalent Ce, Eu or Yb, the gap in r²SCAN+rVV10 usually opens at the 4f levels, and was 4 to 8 times too narrow in our tests on five oxides.", "With spin–orbit coupling a gap in r²SCAN+rVV10 is usually too narrow, so it needn't be nearer the real one than the gap without.", "r²SCAN+rVV10 can choose the wrong magnetic order, or give one to a crystal that really has none."], "caution": "The crystal's structure or ground state is in some doubt; see the notes after the results.", "structure": {"cell": {"a": 8.924, "c": 13.222}, "sites": [["Tl", "2a", 0, 0, 0], ["Tl", "16i", 0.1367, 0.3428, 0.16], ["Ce", "2b", 0, 0, 0.5], ["Te", "4e", 0, 0, 0.2596], ["Te", "8h", 0.1711, 0.6531, 0]], "relaxed_in": "r²SCAN+rVV10", "starting_structure": "a calculated one from the Materials Project"}, "ground_state": {"method": "r²SCAN+rVV10", "program": "dft", "energy_above_hull_meV_per_atom": 0, "magnetic_order": "ferromagnetic", "kind_of_order_is_decided_in_this_method": false}, "notes_on_the_results": {"notes": ["No shifts with pressure are given, since the moments end in another state, even with no strain.", "The remaining notes are on the crystal's structure and ground state.", "The magnetic order is undecided, since the lowest states are too close to rank with confidence. The spins lie 8.9 Å or more apart and hardly couple, so they would be paramagnetic at all but the lowest temperatures."]}, "run_times": {"this_calculation": ["r²SCAN+rVV10 relaxation in a fixed cell, 5 runs (16 atoms, 75 k-points, spin-polarised): from 59 s (1 step) to 4.4 min (6 steps) on 16 vCPUs (AMD EPYC), summing to 14 min."]}}